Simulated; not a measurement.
{"material": "amorphous Ge₂₇Si₂₀Te₅₃", "nominal_atomic_percent": {"Ge": 27.0, "Si": 20.0, "Te": 53.0}, "how_its_cells_were_made": "A learned potential (a NEP) cooled 6 melts of about 100 atoms (starting temperature 1200 K) at 0.7 K/ps, under 0.3 GPa, and another, PET-MAD, annealed them. VASP, in r²SCAN+rVV10 without spin, then relaxed each glass's atoms and volume at 0 K. The melts were cooled under a load, which was chosen to bring six trial glasses near their measured densities. So fast a quench leaves more disorder than a real glass has, and the composition may really crystallise or unmix.", "cell": "Number 3 of 6. One cell's values scatter about the glass's.", "atoms_in_the_cell": {"Ge": 27, "Si": 20, "Te": 53}, "structure": {"method": "A learned potential's quench, last relaxed in r²SCAN+rVV10 by our DFT code.", "cubic_cell_side_angstrom": 14.675, "positions_angstrom": {"Ge": [[8.16, 11.98, 12.69], [6.85, 1.01, 7.93], [6.98, 5.7, 12.14], [4.04, 6.65, 3.88], [14.07, 14.49, 10.53], [9.54, 7.12, 2.48], [12.72, 12.16, 14.44], [7.67, 3.83, 13.97], [1.76, 12.12, 13.73], [13.95, 5.69, 7.44], [12.27, 3.46, 10.97], [4.97, 0.37, 6.32], [9.99, 7.29, 14.56], [6.21, 7.69, 3.44], [1.65, 14.62, 13.85], [8.55, 9.64, 6.27], [11.29, 9.79, 7.53], [9.91, 11.65, 4.01], [7.14, 4.33, 3.43], [11.13, 6.6, 9.66], [8.61, 7.65, 12.46], [0.22, 7.39, 9.03], [13.79, 8.06, 1.2], [13.35, 9.34, 11.44], [9.51, 0.31, 14.24], [11.69, 2.1, 7.71], [2.81, 4.81, 13.81]], "Si": [[6.69, 9.95, 2.82], [12.88, 5.32, 3.73], [1.77, 9.56, 3.21], [3.36, 7.6, 6.0], [4.58, 9.33, 7.05], [3.82, 6.34, 10.79], [3.8, 0.77, 0.07], [5.17, 14.1, 13.38], [4.45, 3.83, 6.12], [11.77, 3.36, 0.82], [3.38, 11.28, 3.35], [2.31, 8.01, 10.17], [13.01, 0.21, 6.89], [10.55, 2.47, 2.62], [4.43, 11.14, 5.5], [4.61, 4.28, 3.8], [11.5, 13.14, 6.68], [11.28, 0.43, 3.59], [6.29, 0.42, 11.55], [3.66, 0.66, 2.44]], "Te": [[9.65, 14.5, 5.46], [8.37, 1.81, 12.17], [10.84, 13.19, 1.98], [14.3, 12.23, 11.99], [10.5, 4.72, 13.75], [14.49, 10.55, 2.0], [10.65, 12.89, 12.67], [2.0, 13.46, 3.09], [9.84, 4.42, 10.04], [13.39, 6.52, 11.07], [1.19, 1.33, 11.71], [8.02, 7.16, 5.22], [2.91, 1.93, 6.61], [5.75, 0.32, 3.77], [0.24, 4.94, 5.15], [1.34, 8.87, 12.33], [10.57, 12.17, 8.74], [9.05, 9.84, 1.87], [3.08, 5.59, 7.51], [11.58, 6.7, 7.07], [13.92, 9.79, 8.65], [4.87, 10.86, 1.33], [6.98, 9.65, 12.88], [2.62, 3.01, 2.75], [12.29, 7.76, 3.51], [6.9, 11.45, 4.87], [10.71, 4.18, 4.47], [12.56, 1.67, 13.78], [3.22, 10.08, 9.1], [2.44, 7.44, 1.99], [4.92, 1.47, 9.77], [6.87, 3.43, 6.75], [4.0, 12.19, 12.24], [6.92, 6.24, 1.35], [14.1, 0.02, 0.75], [4.65, 6.84, 13.17], [3.74, 12.88, 7.12], [7.23, 13.35, 0.09], [0.33, 13.94, 8.14], [8.16, 2.21, 1.85], [12.35, 11.16, 5.3], [9.89, 8.76, 10.39], [11.57, 0.87, 10.14], [11.96, 9.08, 14.14], [13.93, 3.35, 8.68], [2.18, 4.49, 11.15], [13.64, 0.69, 4.47], [1.25, 8.99, 5.64], [13.87, 4.46, 1.57], [6.0, 5.76, 9.7], [4.79, 2.93, 13.89], [7.3, 13.06, 10.46], [6.79, 9.46, 8.24]]}}, "density": {"method": "The volume that VASP's r²SCAN+rVV10 gave after the learned potential's quench.", "known_error": "It was about 4% under the measured density in 32 chalcogenide glasses and films.", "g_per_cm3": 4.88}, "thermal_conductivity": {"method": "Calculated by the harmonic theory of Allen and Feldman, in r²SCAN+rVV10 without spin, by our plane-wave PAW DFT code. That relaxed the cell's atoms again at its volume, to 0.003 eV/Å, and found its force constants by perturbation theory, at 300 eV and Γ. They were interpolated to 4×4×4 wavevectors. The long-ranged forces of the Born charges are left out in this cell, where the filled and empty levels at that k-point, which may be a defect's, lie within 0.5 eV, and the levels there are smeared by 0.05 eV. A mode's diffusivity sums its couplings to the others by the heat flux, and we gave that sum's delta function a Gaussian's standard deviation of 0.36 meV, which is four spacings of the lower half of the modes. The modes have Bose–Einstein statistics, and the structure is frozen at every temperature. Anharmonicity, the long free paths of sound waves, any electrons' heat and a film's interfaces are left out.", "known_error": "It usually reads low, and it failed its check on changes. For about 35 chalcogenide glasses and films at room temperature, it gave a median of about 0.75 of the measured value, and 0.6 to 1.15 for eight in ten. Most bulk selenides read about 0.7, as did Ge₂Sb₂Te₅, the best-measured film, while one laboratory's films and two Te-rich glasses mostly read high. It followed the changes among bulk Ge–Ga–Se glasses, but among like tellurides it did worse than assuming none. Other temperatures are unchecked, and many such glasses soften or crystallise below 600 K.", "at_300_k_w_per_m_k": 0.147, "along_x_y_and_z_at_300_k_w_per_m_k": [0.129, 0.174, 0.138], "by_temperature_w_per_m_k": {"100 K": 0.136, "150 K": 0.143, "200 K": 0.145, "250 K": 0.147, "300 K": 0.147, "400 K": 0.148, "500 K": 0.149, "600 K": 0.149}}, "run_times": ["r²SCAN+rVV10 relaxation, perturbation theory and Allen–Feldman sums in our DFT code (100 atoms): 976 s on 16 vCPUs (AMD EPYC)."]}